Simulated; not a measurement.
{"formula": "Mn3O2F4", "space_group": "P-1", "property": "orbital make-up of the electronic states", "method": {"name": "r²SCAN+U (U = 1.7 eV on Mn), with Löwdin's projections of the states", "program": "our DFT code", "known_error": "In our tests on eleven compounds of Cr to Ni, VASP's U, which acts on other orbitals than our DFT code's, gave the d states 1 to 9 points more of the valence edge, in one made the lowest empty state another band's, and moved the d states' centre up by up to 0.4 eV and the anion's p down by up to 0.6 in the five where those were compared, while another choice of orbitals often changes a share by 10 to 60% of itself."}, "notes": ["Our DFT code projects the states on free atoms' orbitals, made orthogonal by Löwdin's method, and our own script averages over energy, so counts and shares are approximate.", "A shell's centre is the mean energy of the middle 80% of its filled states, over all its element's atoms, and its marks are the means around their 10% and 90% points. Its count includes its share of the bonds, so a formally empty shell has one too.", "What a shell has below the lowest energy that is counted, as in the 2s bands of N, O and F, is left out, so its count can be short.", "Energies are from the valence-band top, and states are counted down to −12 eV. A shell may have gaps between its marks, so its centre is a mean and needn't be a level. Weight in a distant band can pull a mark far out, and the centre too.", "The U lowers the filled states of the shell that it acts on and raises the empty ones, so these figures depend on its size.", "The shares of the highest filled and the lowest empty state are means over any states that are degenerate with them. Those within 0.3 eV can differ, since a flatter band nearby can outweigh that state.", "The rest of the states lies in shells that aren't named, such as most elements' outer s, or in no orbital, as between the atoms. Most metals' empty p shells aren't projected on, so their neighbours' counts and shares take in part of that weight.", "The remaining notes are on the crystal's structure and ground state.", "In our tests on five chlorides and bromides, the gap in r²SCAN with a U was up to 1.5 eV too narrow. We have tested no fluoride, whose gap may be several eV too narrow.", "r²SCAN+U can choose the wrong magnetic order, or give one to a crystal that really has none."], "caution": "The crystal's structure or ground state is in some doubt; see the notes after the results.", "structure": {"cell": {"a": 4.687, "b": 5.695, "c": 7.869, "alpha": 87.23, "beta": 87.94, "gamma": 89.42}, "sites": [["Mn", "1a", 0, 0, 0], ["Mn", "1e", 0.5, 0.5, 0], ["Mn", "2i", 0.0303, 0.6668, 0.3184], ["Mn", "2i", 0.4515, 0.1663, 0.3243], ["O", "2i", 0.1814, 0.9443, 0.2126], ["O", "2i", 0.2945, 0.4665, 0.2127], ["F", "2i", 0.1913, 0.6148, 0.575], ["F", "2i", 0.2372, 0.2908, 0.9029], ["F", "2i", 0.2742, 0.7915, 0.8947], ["F", "2i", 0.2871, 0.1325, 0.5751]], "relaxed_in": "r²SCAN+U (U = 1.7 eV on Mn)", "starting_structure": "a calculated one from the Materials Project"}, "values": {"filled_shells": {"Mn 3d": {"electrons_per_atom": 4.9, "centre_eV": -3.52, "lower_mark_eV": -6.4, "upper_mark_eV": -1.0}, "O 2p": {"electrons_per_atom": 5.1, "centre_eV": -3.33, "lower_mark_eV": -5.8, "upper_mark_eV": -1.0}, "F 2p": {"electrons_per_atom": 5.7, "centre_eV": -5.41, "lower_mark_eV": -7.0, "upper_mark_eV": -3.3}}, "shares_within_0.3_eV_of_the_valence_band_top_percent": {"Mn 3d": 54, "O 2p": 31, "F 2p": 10, "the rest": 5}, "shares_within_0.3_eV_of_the_conduction_band_bottom_percent": {"Mn 3d": 56, "O 2p": 28, "F 2p": 8, "the rest": 8}, "shares_of_the_highest_filled_state_percent": {"Mn 3d": 51, "O 2p": 34, "F 2p": 11, "the rest": 4}, "shares_of_the_lowest_empty_state_percent": {"Mn 3d": 58, "O 2p": 23, "F 2p": 7, "the rest": 12}, "other_spins_edge_below_the_valence_band_top_eV": 1.6, "other_spins_edge_above_the_conduction_band_bottom_eV": 2.54, "top_and_bottom_have_opposite_spins": false}, "ground_state": {"method": "r²SCAN+U", "program": "our DFT code", "energy_above_hull_meV_per_atom": 46, "magnetic_order": "ferromagnetic", "kind_of_order_is_decided_in_this_method": false}, "notes_on_the_results": {"notes": ["The remaining notes are on the crystal's structure and ground state.", "Another structure of this formula, one from the Materials Project in space group P4_2/mnm, lies 15 meV per atom below the crystal.", "The magnetic order is undecided, since the lowest states are too close to rank with confidence.", "The electrons with a U may settle in several states, and this is the lowest that a search found in this cell."]}, "run_times": {"this_property": ["Our DFT code, r²SCAN+U single point with density of states (18 atoms, 120 k-points, 840-point k-mesh for the density of states, spin-polarised): 2.7 min on 16 vCPUs (Intel Xeon)."]}}